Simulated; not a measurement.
{"formula": "Cu12GaSi3", "space_group": "P4/mmm", "property": "relaxed structure and formation energy", "method": {"name": "r²SCAN", "program": "dft", "known_error": "On alloys and other crystals with few anions or none in our tests, it missed measured formation enthalpies by 0.05 eV per atom and volumes by 1.5% on average. Its competing phases and elements may have used any of our builds. Put on one zero, their energies agreed within 0.13 meV per atom in nine of ten, but about one magnetic run in fifty ended in another state."}, "notes": ["A learned potential took the relaxation's first steps, and DFT finished it. No distortion of lower symmetry was looked for, except any that an order of spins or orbitals brings, so the crystal may be unstable against one.", "The hull is built from a list of measured and predicted phases of these elements, in the same method. Most of those were relaxed by a learned potential and then loosely by DFT, which in a few left the potential's cell as it was.", "In our tests the cohesive energies of 22 transition metals missed by 0.4 eV per atom on average, and a compound carries its elements' errors in proportion.", "The states at the Fermi level are averaged over about 0.1 eV.", "A label such as Cu1 counts that element's sites, in the structure's order.", "The formation energy is relative to fcc Cu, α-Ga and diamond Si.", "Our list of phases has no other structure of this formula, so none was compared."], "structure": {"cell": {"a": 3.607, "c": 14.446}, "sites": [["Cu", "1a", 0, 0, 0], ["Cu", "1b", 0, 0, 0.5], ["Cu", "2g", 0, 0, 0.2528], ["Cu", "4i", 0, 0.5, 0.1295], ["Cu", "4i", 0, 0.5, 0.376], ["Ga", "1c", 0.5, 0.5, 0], ["Si", "1d", 0.5, 0.5, 0.5], ["Si", "2h", 0.5, 0.5, 0.2516]], "relaxed_in": "r²SCAN", "before_relaxation": {"source": "a calculated one from the Alexandria database", "space_group": "P4/mmm", "cell": {"a": 3.678, "c": 14.45}, "sites": [["Cu", "1a", 0, 0, 0], ["Cu", "1b", 0, 0, 0.5], ["Cu", "2g", 0, 0, 0.2519], ["Cu", "4i", 0, 0.5, 0.1294], ["Cu", "4i", 0, 0.5, 0.3756], ["Ga", "1c", 0.5, 0.5, 0], ["Si", "1d", 0.5, 0.5, 0.5], ["Si", "2h", 0.5, 0.5, 0.251]]}}, "values": {"formation_energy_eV_per_atom": -0.055, "energy_above_hull_meV_per_atom": 30, "cohesive_energy_eV_per_atom": 4.03, "band_gap_eV": 0.0, "states_at_fermi_level_per_eV_per_atom": 0.26, "unenhanced_sommerfeld_coefficient_mJ_per_K2_per_mol_of_atoms": 0.62, "density_g_per_cm3": 8.1, "volume_Å3_per_atom": 11.75, "magnetic_order": "none", "dimensions_of_bonding": 3, "is_polar": false, "nearest_neighbours_Å": {"Cu–Si": 2.52, "Cu–Cu": 2.53, "Cu–Ga": 2.55}, "neighbours": {"Cu1": "4 Ga at 2.55 Å and 8 Cu at 2.60 Å [cuboctahedron]", "Cu2, Cu3 and Cu5": "8 Cu at 2.53 to 2.55 Å and 4 Si at 2.54 to 2.55 Å [cuboctahedron]", "Cu4": "2 Si at 2.52 Å, 8 Cu (2 at 2.53, 4 at 2.55 and 2 at 2.60 Å) and 2 Ga at 2.60 Å [cuboctahedron]", "Ga": "12 Cu (4 at 2.55 and 8 at 2.60 Å) [cuboctahedron]", "Si1 and Si2": "12 Cu at 2.52 to 2.55 Å [cuboctahedron]"}, "shortest_distances_of_other_pairs_Å": {"Si–Si": 3.59, "Ga–Ga": 3.61, "Ga–Si": 3.63}, "lowest_mixture_of_other_formulas": [{"formula": "Cu4Si", "space_group": "P2_13", "share_of_atoms": 0.762, "formation_energy_eV_per_atom": -0.081, "structure_is_from": "our own calculations"}, {"formula": "Cu9Ga4", "space_group": "P-43m", "share_of_atoms": 0.203, "formation_energy_eV_per_atom": -0.118, "structure_is_from": "the Materials Project"}, {"formula": "Si", "share_of_atoms": 0.035}], "energy_above_that_mixture_meV_per_atom": 30}, "notes_on_the_results": {"notes": ["The relaxed crystal is itself among the listed phases, one from Alexandria.", "No lower state came from starting with parallel spins."]}, "run_times": {"relaxation_and_ground_state": ["The learned potential PET-MAD, first guess at the structure, which DFT may not use (16 atoms): 12 s on 4 vCPUs (Intel Xeon).", "r²SCAN single point, 5 runs (16 atoms): from 14 s (196 k-points, light settings) to 37 s (1,176 k-points) on 4 vCPUs, summing to 1.8 min.", "r²SCAN relaxation (16 atoms, 200 k-points, 5 steps): 15 s on 4 vCPUs (AMD EPYC 9R45).", "r²SCAN relaxation (16 atoms, 1,176 k-points, 4 steps): 24 s on 16 vCPUs (Intel Xeon).", "r²SCAN single point with band energies (16 atoms, 256 k-points, bands at 141 k-points): 22 s on 4 vCPUs (AMD EPYC 9R45).", "Together these used 17 vCPU-minutes."]}}